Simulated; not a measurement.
{"material": "amorphous Si₀.₉Mg₀.₁O₁.₉ on monolayer MoS₂", "family": "amorphous insulators on monolayer channels", "design": {"channel": "MoS2", "host": "Si", "guest": "Mg", "share": 0.1, "nitrogen": 0}, "what": "one cell of amorphous Si₀.₉Mg₀.₁O₁.₉", "formula": "Mg4O76Si36", "method": "Quenched from the melt with the learned potential PET-MAD, which also gave the vibrations, and relaxed with its cell in r²SCAN (our DFT code). The gap with vibrations is from one snapshot, so its difference from the gap at rest is noisy. A gap is at Γ. It passes over one filled level for every 20 anions, and up to as many empty ones that are spread over fewer than ten atoms. The optical permittivity is from r²SCAN in VASP.", "check_against_measurements": {"summary": "This method failed its check, against 20 barriers for holes by photoemission on MoS₂ and WS₂ of one or more layers. A change of insulator was 1.31 eV off (root mean square), where 0.5 was allowed and predicting no change gives 1.28. The values were 1.0 eV off, and the worst, one each of TiO₂ and ZnO, 2.5 eV. Three changes of channel on silica were 0.95 eV off, against 0.57. Six conduction edges by internal photoemission were from 0.4 eV too low to 1.4 eV too high. These figures are from before hydrogen was tethered to the anions in the melt. The channel's gap, which the barrier for electrons subtracts, is unchecked, as are the density, the permittivity and the bonds.", "properties": {}}, "caveats": ["By our own rule, a cell is partly crystallised if its cations' strongest Bragg peak is over half a perfect crystal's. Glassy ones have 0.15 to 0.4 of it, and some lie between.", "The hybrid's gaps of these glasses can miss those of real films by about 2 eV either way. Silica's is 9.9 eV against a measured 8.9 (Afanas'ev and Stesmans, 2000)."], "quench_ps": 13.8, "partly_crystallised": false, "density_g_cm3": 2.171, "optical_permittivity_zz": 2.115, "gap_ev": {"r2scan": 5.187, "hse06": 6.28, "dielectric_dependent_pbe0": 9.328, "dielectric_dependent_pbe0_with_vibrations": 9.177}, "cations": {"Mg": {"anions_around": 4.0, "median_bond_angstrom": 1.943}, "Si": {"anions_around": 4.0, "median_bond_angstrom": 1.617}}, "largest_force_left_ev_angstrom": 0.025, "structure_from_learned_potential": {"lattice_angstrom": [[12.111, 0.0, 0.0], [0.0, 12.111, 0.0], [0.0, 0.0, 12.111]], "sites_fractional": [["O", 0.4315, 0.2919, 0.1896], ["O", 0.7354, 0.5876, 0.8403], ["O", 0.5453, 0.0495, 0.9116], ["O", 0.36, 0.6603, 0.308], ["Si", 0.1664, 0.2722, 0.6065], ["O", 0.4028, 0.1464, 0.0284], ["O", 0.3795, 0.0836, 0.56], ["Si", 0.0465, 0.9172, 0.7315], ["Si", 0.7102, 0.3173, 0.0236], ["Si", 0.7977, 0.6955, 0.4585], ["O", 0.8715, 0.3028, 0.731], ["Si", 0.8877, 0.9235, 0.5279], ["Si", 0.2303, 0.9645, 0.2867], ["O", 0.1561, 0.992, 0.7503], ["Si", 0.825, 0.9356, 0.7978], ["O", 0.2295, 0.7305, 0.149], ["Si", 0.8232, 0.4574, 0.4382], ["Si", 0.6288, 0.5445, 0.9133], ["Si", 0.8879, 0.3143, 0.8606], ["Si", 0.3399, 0.7558, 0.2174], ["O", 0.906, 0.6479, 0.9545], ["O", 0.9569, 0.9304, 0.8303], ["O", 0.5754, 0.8348, 0.9433], ["O", 0.7661, 0.9739, 0.5488], ["Si", 0.4825, 0.5815, 0.7135], ["Si", 0.063, 0.6581, 0.7019], ["O", 0.5408, 0.5723, 0.2296], ["O", 0.9192, 0.8173, 0.2799], ["O", 0.5959, 0.6278, 0.0176], ["O", 0.2243, 0.3085, 0.272], ["O", 0.1405, 0.6798, 0.9609], ["Mg", 0.4915, 0.0587, 0.6674], ["O", 0.5124, 0.5898, 0.4418], ["O", 0.0355, 0.2561, 0.601], ["O", 0.0818, 0.7867, 0.7193], ["O", 0.9832, 0.0061, 0.206], ["Si", 0.4121, 0.0497, 0.9368], ["Si", 0.3578, 0.3179, 0.2977], ["O", 0.1628, 0.5894, 0.7756], ["O", 0.3633, 0.0761, 0.807], ["O", 0.5782, 0.9289, 0.7387], ["O", 0.8021, 0.0549, 0.7403], ["O", 0.3511, 0.5522, 0.677], ["O", 0.7424, 0.9434, 0.9086], ["O", 0.2192, 0.2273, 0.4954], ["Si", 0.9029, 0.6367, 0.0876], ["O", 0.845, 0.4045, 0.3188], ["O", 0.7178, 0.8937, 0.19], ["O", 0.3874, 0.4445, 0.3344], ["O", 0.2664, 0.4966, 0.913], ["O", 0.1918, 0.1474, 0.9029], ["O", 0.1935, 0.0139, 0.1664], ["Si", 0.3223, 0.4502, 0.0232], ["Si", 0.1184, 0.7387, 0.0782], ["O", 0.9366, 0.9806, 0.4178], ["O", 0.6913, 0.4657, 0.4611], ["Si", 0.792, 0.8, 0.2399], ["O", 0.0182, 0.3739, 0.1956], ["O", 0.4446, 0.7433, 0.1268], ["O", 0.8999, 0.4471, 0.8821], ["O", 0.1211, 0.8961, 0.3308], ["Mg", 0.6452, 0.7916, 0.6747], ["Si", 0.8858, 0.4008, 0.1928], ["O", 0.6669, 0.4362, 0.9796], ["Mg", 0.4208, 0.8015, 0.9604], ["O", 0.6244, 0.1308, 0.6261], ["O", 0.134, 0.2407, 0.0819], ["O", 0.869, 0.5183, 0.1326], ["O", 0.3406, 0.6996, 0.8741], ["O", 0.8831, 0.3871, 0.5319], ["O", 0.5602, 0.5048, 0.6316], ["O", 0.781, 0.2642, 0.9233], ["O", 0.2176, 0.2013, 0.7049], ["O", 0.6924, 0.6675, 0.543], ["Si", 0.991, 0.9253, 0.3116], ["Si", 0.2223, 0.5286, 0.6586], ["Si", 0.3209, 0.1432, 0.4612], ["Si", 0.6074, 0.94, 0.8673], ["O", 0.0314, 0.0673, 0.0119], ["O", 0.3981, 0.5456, 0.0756], ["Si", 0.1459, 0.3402, 0.1679], ["Si", 0.905, 0.2779, 0.6049], ["O", 0.0221, 0.6675, 0.1368], ["Si", 0.5016, 0.6187, 0.1113], ["O", 0.5205, 0.5333, 0.8363], ["Si", 0.87, 0.5729, 0.8501], ["O", 0.1964, 0.4026, 0.6332], ["O", 0.9997, 0.2566, 0.9054], ["O", 0.806, 0.7231, 0.1239], ["Si", 0.4633, 0.2577, 0.0655], ["Si", 0.2307, 0.0987, 0.7859], ["O", 0.7895, 0.8273, 0.7327], ["Si", 0.4489, 0.562, 0.3297], ["O", 0.356, 0.9401, 0.9765], ["O", 0.8323, 0.1765, 0.5625], ["O", 0.4037, 0.3514, 0.9893], ["O", 0.0759, 0.8631, 0.0624], ["O", 0.9441, 0.6113, 0.7421], ["O", 0.5974, 0.2525, 0.0543], ["O", 0.7401, 0.7291, 0.3422], ["Si", 0.2379, 0.6245, 0.8893], ["O", 0.9833, 0.9478, 0.6183], ["O", 0.3958, 0.2303, 0.389], ["O", 0.7993, 0.3221, 0.1258], ["Si", 0.746, 0.0894, 0.6213], ["Si", 0.0862, 0.1818, 0.9736], ["Mg", 0.7048, 0.8412, 0.0405], ["O", 0.3313, 0.8762, 0.2706], ["O", 0.2676, 0.057, 0.3712], ["O", 0.8695, 0.5838, 0.4443], ["Si", 0.6128, 0.5552, 0.5214], ["O", 0.1275, 0.6053, 0.5929], ["O", 0.2187, 0.4348, 0.1065], ["O", 0.8741, 0.7902, 0.5107], ["O", 0.5153, 0.705, 0.6948], ["Si", 0.0741, 0.9888, 0.1091]]}, "structure_after_r2scan": {"lattice_angstrom": [[11.633, 0.022, -0.235], [0.022, 12.264, -0.122], [-0.235, -0.122, 12.468]], "sites_fractional": [["O", 0.442, 0.2665, 0.1983], ["O", 0.7286, 0.5823, 0.8408], ["O", 0.5566, 0.0483, 0.921], ["O", 0.3568, 0.6608, 0.2893], ["Si", 0.1671, 0.269, 0.6136], ["O", 0.3965, 0.1473, 0.0206], ["O", 0.3828, 0.0879, 0.5598], ["Si", 0.0562, 0.9109, 0.7235], ["Si", 0.7058, 0.3193, 0.0176], ["Si", 0.7945, 0.6936, 0.4539], ["O", 0.8587, 0.3094, 0.7272], ["Si", 0.8861, 0.9209, 0.5251], ["Si", 0.2394, 0.9694, 0.2888], ["O", 0.1741, 0.9802, 0.7353], ["Si", 0.8369, 0.9391, 0.796], ["O", 0.2371, 0.7557, 0.1317], ["Si", 0.8191, 0.4568, 0.4342], ["Si", 0.6205, 0.5413, 0.9102], ["Si", 0.8829, 0.3138, 0.8544], ["Si", 0.348, 0.7645, 0.211], ["O", 0.9009, 0.6383, 0.9631], ["O", 0.9758, 0.9347, 0.8247], ["O", 0.5907, 0.8365, 0.9438], ["O", 0.7627, 0.9737, 0.5512], ["Si", 0.484, 0.5811, 0.709], ["Si", 0.0561, 0.6533, 0.7065], ["O", 0.5488, 0.5741, 0.2255], ["O", 0.9276, 0.8116, 0.2835], ["O", 0.5874, 0.6254, 0.0103], ["O", 0.2287, 0.2943, 0.2637], ["O", 0.134, 0.698, 0.9503], ["Mg", 0.4881, 0.0587, 0.6763], ["O", 0.4991, 0.5902, 0.4339], ["O", 0.0308, 0.2587, 0.6079], ["O", 0.082, 0.7799, 0.7139], ["O", 0.9771, 0.0036, 0.2131], ["Si", 0.4175, 0.0485, 0.9364], ["Si", 0.3658, 0.3113, 0.2959], ["O", 0.1647, 0.5891, 0.7776], ["O", 0.3704, 0.0773, 0.8089], ["O", 0.5789, 0.9301, 0.7462], ["O", 0.8133, 0.0555, 0.7387], ["O", 0.3481, 0.5568, 0.6695], ["O", 0.7595, 0.9477, 0.9064], ["O", 0.2167, 0.2272, 0.5028], ["Si", 0.9066, 0.6327, 0.0926], ["O", 0.8433, 0.4049, 0.3177], ["O", 0.7242, 0.8926, 0.1916], ["O", 0.3918, 0.4422, 0.3114], ["O", 0.2431, 0.5003, 0.9325], ["O", 0.1787, 0.1217, 0.8976], ["O", 0.194, 0.0128, 0.1708], ["Si", 0.3075, 0.4582, 0.0398], ["Si", 0.1157, 0.7529, 0.0676], ["O", 0.9318, 0.9753, 0.4178], ["O", 0.6818, 0.468, 0.4504], ["Si", 0.7943, 0.7951, 0.2413], ["O", 0.0147, 0.3534, 0.1974], ["O", 0.458, 0.7494, 0.1285], ["O", 0.9025, 0.4433, 0.8827], ["O", 0.1298, 0.904, 0.336], ["Mg", 0.646, 0.794, 0.6787], ["Si", 0.8839, 0.3988, 0.1957], ["O", 0.6607, 0.4372, 0.9778], ["Mg", 0.4307, 0.8002, 0.9615], ["O", 0.622, 0.13, 0.6375], ["O", 0.1474, 0.2533, 0.0616], ["O", 0.8809, 0.5181, 0.1434], ["O", 0.3482, 0.6889, 0.8855], ["O", 0.8738, 0.3851, 0.5292], ["O", 0.5602, 0.5107, 0.6225], ["O", 0.7752, 0.2676, 0.9184], ["O", 0.2165, 0.1966, 0.7106], ["O", 0.6868, 0.669, 0.5338], ["Si", 0.9926, 0.9247, 0.3152], ["Si", 0.2166, 0.5239, 0.6626], ["Si", 0.3254, 0.1508, 0.4636], ["Si", 0.6168, 0.9406, 0.871], ["O", 0.0209, 0.0818, 0.0303], ["O", 0.3889, 0.556, 0.0822], ["Si", 0.1463, 0.3347, 0.1647], ["Si", 0.8955, 0.2815, 0.6056], ["O", 0.0325, 0.6736, 0.1311], ["Si", 0.5044, 0.6218, 0.1108], ["O", 0.5135, 0.5237, 0.8259], ["Si", 0.8673, 0.5675, 0.8564], ["O", 0.2002, 0.3966, 0.6449], ["O", 0.997, 0.2488, 0.8945], ["O", 0.8061, 0.718, 0.1282], ["Si", 0.4568, 0.2546, 0.0709], ["Si", 0.2315, 0.0921, 0.7838], ["O", 0.7981, 0.8309, 0.7328], ["Si", 0.4479, 0.5622, 0.3154], ["O", 0.3619, 0.9385, 0.9686], ["O", 0.8273, 0.1755, 0.564], ["O", 0.3882, 0.3556, 0.0147], ["O", 0.0591, 0.8728, 0.0598], ["O", 0.9375, 0.6109, 0.7534], ["O", 0.5926, 0.2539, 0.0471], ["O", 0.7384, 0.7275, 0.3379], ["Si", 0.234, 0.6259, 0.8957], ["O", 0.9883, 0.9438, 0.614], ["O", 0.3997, 0.2431, 0.4009], ["O", 0.7946, 0.3268, 0.1216], ["Si", 0.7468, 0.0879, 0.6245], ["Si", 0.084, 0.1784, 0.9698], ["Mg", 0.7239, 0.8521, 0.0425], ["O", 0.3436, 0.8804, 0.2733], ["O", 0.2787, 0.0673, 0.3668], ["O", 0.8684, 0.5816, 0.4439], ["Si", 0.6054, 0.5573, 0.5131], ["O", 0.1099, 0.5915, 0.6005], ["O", 0.2084, 0.4446, 0.1256], ["O", 0.8718, 0.7892, 0.5084], ["O", 0.5193, 0.7037, 0.7037], ["Si", 0.0657, 0.9941, 0.1161]]}, "run_times": ["r²SCAN and HSE06 on the channel in our DFT code, 2 runs (3 to 12 atoms): 8 to 30 s each on 16 vCPUs (AMD EPYC, Intel Xeon).", "melt, quench and vibrations of the glass with PET-MAD, 6 runs (116 atoms): 1,085 to 1,237 s each on 4 vCPUs (Intel Xeon).", "r²SCAN relaxation of the glass in our DFT code, 6 runs (116 atoms): 180 to 485 s each on 16 vCPUs (AMD EPYC, Intel Xeon).", "levels of the glass in our DFT code, once with HSE06 and twice with dielectric-dependent PBE0, 6 runs (116 atoms): 208 to 313 s each on 16 vCPUs (AMD EPYC).", "melt and quench of the film with PET-MAD, 16 runs (140 atoms): 2,086 to 3,187 s each on 4 vCPUs (AMD EPYC).", "relaxation of the sheet on the film with PET-MAD and D3, 16 runs (176 atoms): 376 to 740 s each on 4 vCPUs (AMD EPYC).", "r²SCAN+rVV10 relaxation of the stack in our DFT code, 16 runs (176 atoms): 54 to 127 s each on 16 vCPUs (AMD EPYC, Intel Xeon)."]}